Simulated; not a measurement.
{"formula": "Au3Sn2Ge2", "space_group": "C2/m", "property": "plasma frequency and Fermi velocity", "method": {"name": "r²SCAN", "program": "The DFT code and BoltzTraP2 26.3.1", "known_error": "In our tests on 28 metals, its plasma frequencies missed the measured ones by 13% in the median and were mostly too high, most of all in the magnets Fe and FeSn, at 1.7 and 2.6 times the measured."}, "notes": ["BoltzTraP2 interpolated the bands from 8341 irreducible k-points. The sums over the Fermi surface are at 300 K, without spin–orbit coupling. The plasma frequency is Drude's, unscreened. All electrons are taken to have one mean free path λ, which isn't calculated. Correlations that make electrons heavier are left out."], "values": {"plasma_frequency_eV": 5.61, "rms_fermi_velocity_1e5_m_per_s": 8.9, "resistivity_times_mean_free_path_1e-16_ohm_m2": 14.8, "lowest_plasma_frequency_eV": 4.99, "highest_plasma_frequency_eV": 6.27, "resistivity_times_mean_free_path_along_best_axis_1e-16_ohm_m2": 12.5, "resistivity_times_mean_free_path_along_worst_axis_1e-16_ohm_m2": 18.0}, "structure": {"cell": {"a": 12.19, "b": 3.947, "c": 7.566, "beta": 122.82}, "sites": [["Au", "2a", 0, 0, 0], ["Au", "4i", 0.1455, 0, 0.625], ["Sn", "4i", 0.4014, 0, 0.6684], ["Ge", "4i", 0.2278, 0, 0.084]], "relaxed_in": "r²SCAN", "starting_structure": "a calculated one from the Alexandria database"}, "ground_state": {"method": "r²SCAN", "program": "dft", "energy_above_hull_meV_per_atom": 111, "magnetic_order": "none"}, "notes_on_the_results": {"notes": ["The plasma frequency is 6.27 eV along b, 5.51 at 3° from the normal to the ab plane and 4.99 at 3° from a, with a root mean square of 5.61. On their own k-mesh, these sums have 0.33 states per eV and atom at the Fermi level.", "The resistivity times λ is 12.5 × 10⁻¹⁶ Ω m² along b, 14.8 at 4° from the normal to the ab plane and 18.0 at 4° from a, with a harmonic mean of 14.8."]}, "run_times": {"this_property": ["r²SCAN single point with band energies, 15 runs (7 atoms, 288 k-points): from 8 s (bands at 138 k-points) to 32 s (bands at 1,443 k-points) on 16 vCPUs (AMD EPYC), summing to 4.9 min.", "BoltzTraP2, band interpolation and Boltzmann transport, 4 runs (7 atoms, 5 bands): from 10 s (138 irreducible k-points) to 49 s (2,886 irreducible k-points) on 4 vCPUs (AMD EPYC), summing to 84 s.", "BoltzTraP2, band interpolation and Boltzmann transport (7 atoms, 5 bands, 8,341 irreducible k-points): 3.0 min on 32 vCPUs (Intel Xeon).", "Together these used 3.0 vCPU-hours."]}}